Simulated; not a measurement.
{"formula": "V2Ni9Sb", "space_group": "P4/mmm", "property": "orbital make-up of the electronic states", "method": {"name": "r²SCAN, with Löwdin's projections of the states", "program": "our DFT code", "known_error": "In our tests on 61 crystals, our DFT code and VASP agreed within 0.05 eV on a centre and 1 point on a share nine times in ten, but another choice of orbitals often changes a share by 10 to 60% of itself, and typically moves a centre by 0.1 eV, or by 0.3 for an early metal's d and 0.7 for a metal's p."}, "notes": ["Our DFT code projects the states on free atoms' orbitals, made orthogonal by Löwdin's method, and our own script averages over energy, so counts and shares are approximate.", "A shell's centre is the mean energy of the middle 80% of its filled states, over all its element's atoms, and its marks are the means around their 10% and 90% points. Its count includes its share of the bonds, so a formally empty shell has one too.", "Energies are from the Fermi level, and states are counted down to −12 eV, or −17 for V 3d, Sb 5s and Sb 5p. A shell may have gaps between its marks, so its centre is a mean and needn't be a level. Weight in a distant band can pull a mark far out, and the centre too.", "Densities of states are of both spins, and are converged to about 5%, except beside narrow peaks and in dips. Those at the Fermi level are averaged over about 0.1 eV, so beside a steep edge they take in its tail.", "The rest of the states lies in shells that aren't named, such as most elements' outer s, or in no orbital, as between the atoms. Most metals' empty p shells aren't projected on, so their neighbours' counts and shares take in part of that weight.", "These states are calculated without spin–orbit coupling, which would split Sb 5p."], "caution": "The crystal's structure or ground state is in some doubt; see the notes after the results.", "structure": {"cell": {"a": 3.583, "c": 10.747}, "sites": [["V", "2g", 0, 0, 0.3364], ["Ni", "1c", 0.5, 0.5, 0], ["Ni", "2e", 0, 0.5, 0.5], ["Ni", "2h", 0.5, 0.5, 0.3411], ["Ni", "4i", 0, 0.5, 0.1824], ["Sb", "1a", 0, 0, 0]], "relaxed_in": "r²SCAN", "starting_structure": "a calculated one from the Alexandria database"}, "values": {"filled_shells": {"V 3d": {"electrons_per_atom": 3.9, "centre_eV": -2.91, "lower_mark_eV": -4.9, "upper_mark_eV": -0.6}, "Ni 3d": {"electrons_per_atom": 8.9, "centre_eV": -2.39, "lower_mark_eV": -4.2, "upper_mark_eV": -0.9}, "Sb 5s": {"electrons_per_atom": 1.6, "centre_eV": -11.09, "lower_mark_eV": -12.9, "upper_mark_eV": -4.8}, "Sb 5p": {"electrons_per_atom": 3.7, "centre_eV": -5.33, "lower_mark_eV": -7.7, "upper_mark_eV": -1.5}}, "states_at_the_fermi_level_per_eV_per_atom": 0.82, "mean_states_per_eV_per_atom_in_ranges_from_the_fermi_level": {"−1.5 to 0 eV": 1.17, "−0.3 to 0 eV": 0.7, "0 to 0.3 eV": 0.95, "0 to 1.5 eV": 0.99}, "shares_at_the_fermi_level_percent": {"Ni 3d": 55, "V 3d": 34, "Sb 5p": 6, "the rest": 5}, "states_at_the_fermi_level_per_eV_per_atom_of_its_element": {"V 3d": 1.67, "Ni 3d": 0.6, "Sb 5s": 0.011, "Sb 5p": 0.63}}, "ground_state": {"method": "r²SCAN", "program": "our DFT code", "energy_above_hull_meV_per_atom": 49, "magnetic_order": "antiferromagnetic"}, "notes_on_the_results": {"notes": ["Within 1.5 eV of the Fermi level the density of states, per eV and atom and averaged over about 0.1 eV, is highest (2.32) at the lower end of that range. Within 1.5 eV of the Fermi level it is lowest (0.40) at +1.45 eV.", "The remaining notes are on the crystal's structure and ground state.", "DFT often gives a metal weak moments that the real one lacks, so this one's may not be real."]}, "run_times": {"this_property": ["Our DFT code, r²SCAN single point with density of states (24 atoms, 196 k-points, 1,014-point k-mesh for the density of states, spin-polarised): 74 s on 16 vCPUs (AMD EPYC)."]}}